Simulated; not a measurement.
{"formula": "TlHg2InBr8", "space_group": "P-1", "property": "orbital make-up of the electronic states", "method": {"name": "r²SCAN+rVV10, with Löwdin's projections of the states", "program": "our DFT code", "known_error": "In our tests on 61 crystals, our DFT code and VASP agreed within 0.05 eV on a centre and 1 point on a share nine times in ten, but another choice of orbitals often changes a share by 10 to 60% of itself, and typically moves a centre by 0.1 eV, or by 0.3 for an early metal's d and 0.7 for a metal's p."}, "notes": ["Our DFT code projects the states on free atoms' orbitals, made orthogonal by Löwdin's method, and our own script averages over energy, so counts and shares are approximate.", "A shell's centre is the mean energy of the middle 80% of its filled states, over all its element's atoms, and its marks are the means around their 10% and 90% points. Its count includes its share of the bonds, so a formally empty shell has one too.", "Energies are from the valence-band top, and states are counted down to −17 eV. A shell may have gaps between its marks, so its centre is a mean and needn't be a level. Weight in a distant band can pull a mark far out, and the centre too.", "The shares of the highest filled and the lowest empty state are means over any states that are degenerate with them. Those within 0.3 eV can differ, since a flatter band nearby can outweigh that state.", "These states are calculated without spin–orbit coupling, which would split Br 4p, Hg 5d, In 5p and Tl 6p.", "The remaining notes are on the crystal's structure and ground state.", "Without spin–orbit coupling, the gap in r²SCAN+rVV10 of a halide of Tl or Pb is typically about 10% too narrow."], "caution": "Some of these results are doubtful; see the notes after them.", "structure": {"cell": {"a": 6.727, "b": 6.934, "c": 9.18, "alpha": 112.61, "beta": 92.18, "gamma": 99.66}, "sites": [["Tl", "1a", 0, 0, 0], ["Hg", "2i", 0.4972, 0.2461, 0.7887], ["In", "1b", 0, 0, 0.5], ["Br", "2i", 0.081, 0.7082, 0.2166], ["Br", "2i", 0.164, 0.81, 0.6545], ["Br", "2i", 0.3668, 0.2542, 0.5255], ["Br", "2i", 0.4772, 0.2737, 0.0717]], "relaxed_in": "r²SCAN+rVV10", "starting_structure": "a calculated one from the Alexandria database"}, "values": {"filled_shells": {"Tl 6s": {"electrons_per_atom": 2.0, "centre_eV": -3.26, "lower_mark_eV": -4.3, "upper_mark_eV": -0.2}, "Tl 6p": {"electrons_per_atom": 0.8, "centre_eV": null, "lower_mark_eV": null, "upper_mark_eV": -1.0}, "Hg 5d": {"electrons_per_atom": 10.0, "centre_eV": -5.98, "lower_mark_eV": -6.5, "upper_mark_eV": -4.8}, "In 5s": {"electrons_per_atom": 0.9, "centre_eV": -6.01, "lower_mark_eV": -14.1, "upper_mark_eV": -4.5}, "In 5p": {"electrons_per_atom": 1.5, "centre_eV": null, "lower_mark_eV": null, "upper_mark_eV": -2.2}, "Br 4p": {"electrons_per_atom": 5.4, "centre_eV": -1.76, "lower_mark_eV": -4.1, "upper_mark_eV": -0.6}}, "shares_within_0.3_eV_of_the_valence_band_top_percent": {"Br 4p": 78, "Tl 6s": 20, "Hg 5d": 1, "the rest": 1}, "shares_within_0.3_eV_of_the_conduction_band_bottom_percent": {"Br 4p": 39, "In 5s": 3, "Hg 5d": 2, "Tl 6p": 1, "the rest": 55}, "shares_of_the_highest_filled_state_percent": {"Br 4p": 79, "Tl 6s": 19, "Hg 5d": 1, "the rest": 1}, "shares_of_the_lowest_empty_state_percent": {"Br 4p": 37, "In 5s": 5, "Hg 5d": 2, "Tl 6s": 1, "the rest": 55}}, "ground_state": {"method": "r²SCAN+rVV10", "program": "our DFT code", "energy_above_hull_meV_per_atom": 42, "magnetic_order": "none"}, "notes_on_the_results": {"notes": ["Part of Tl 6p lies far down, among the s bands, which pull its lower mark down to −14.3 eV, and can pull its centre too, which comes out at −4.03 eV, so neither is given as a value.", "Part of In 5p lies far down, among the s bands, which pull its lower mark down to −14.4 eV, and can pull its centre too, which comes out at −6.73 eV, so neither is given as a value.", "The rest of the states lies in shells that aren't named, such as most elements' outer s, or in no orbital, as between the atoms. At the conduction-band bottom it is so large that the named shells are a poor description. Most metals' empty p shells aren't projected on, so their neighbours' counts and shares take in part of that weight.", "The remaining notes are on the crystal's structure and ground state.", "The crystal's relaxation moved far from the starting structure."]}, "run_times": {"this_property": ["Our DFT code, r²SCAN+rVV10 single point with density of states (12 atoms, 48 k-points, 567-point k-mesh for the density of states): 1.7 min on 16 vCPUs (Intel Xeon)."]}}